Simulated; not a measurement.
{"formula": "Li6PoO6", "space_group": "R-3m", "property": "relaxed structure and formation energy", "method": {"name": "r²SCAN", "program": "our DFT code", "known_error": "On oxides and halides in our tests, it missed measured formation enthalpies by 0.07 eV per atom and volumes by 1% on average."}, "notes": ["A learned potential took the relaxation's first steps, and DFT finished it. No distortion of lower symmetry was looked for, except any that an order of spins or orbitals brings, so the crystal may be unstable against one.", "The values with spin–orbit coupling rest on a further run, with no atom moved. All the others leave it out. In our tests on six compounds, our DFT code and VASP differed by 0.01 eV per atom on average in the coupling's effect on the formation energy.", "The hull is built from a list of measured and predicted phases of these elements, in the same method. Most of those were relaxed by a learned potential and then loosely by DFT, which in a few left the potential's cell as it was.", "Without spin–orbit coupling, which lowers free atoms of Tl, Pb, Bi and Po, the cohesive energy is too high.", "The density takes Po's mass number as 209.", "The formation energy is relative to bcc Li, simple cubic Po and O₂ molecules.", "Nearly all the compounds of Po from which the hull is built are copies of like elements' compounds, so a missing competing phase is likelier than usual.", "Polonium has no stable isotope, so this crystal is radioactive."], "caution": "Some of these results are doubtful; see the notes after them.", "values": {"formation_energy_eV_per_atom": -1.785, "energy_above_hull_meV_per_atom": 0, "cohesive_energy_eV_per_atom": 3.99, "band_gap_eV": 2.04, "gap_is_direct": true, "least_direct_gap_eV": 2.04, "density_g_per_cm3": 3.98, "volume_Å3_per_atom": 11.13, "magnetic_order": "none", "formation_energy_with_spin_orbit_eV_per_atom": -1.729, "band_gap_with_spin_orbit_eV": 2.08, "least_direct_gap_with_spin_orbit_eV": 2.08, "dimensions_of_bonding": 3, "is_polar": false, "nearest_neighbours_Å": {"Li–O": 1.93, "Po–O": 2.05}, "neighbours": {"Li": "4 O (2 at 1.93 and 2 at 1.98 Å) [LiO₄, with angles of 89, 102 and 133°]", "Po": "6 O at 2.05 Å [PoO₆ octahedron, angles 85 to 95°]", "O": "4 Li (2 at 1.93 and 2 at 1.98 Å) and 1 Po at 2.05 Å"}, "shortest_distances_of_other_pairs_Å": {"Li–Li": 2.44, "Li–Po": 2.92}, "lowest_mixture_of_other_formulas": [{"formula": "Li4PoO5", "space_group": "P-1", "share_of_atoms": 0.769, "formation_energy_eV_per_atom": -1.666, "structure_is_by_analogy": true}, {"formula": "Li2O", "space_group": "Fm-3m", "share_of_atoms": 0.231, "formation_energy_eV_per_atom": -1.982, "structure_is_from": "the Materials Project"}], "energy_above_that_mixture_meV_per_atom": -46}, "structure": {"cell": {"a": 8.279, "c": 7.314}, "sites": [["Li", "18f", 0.3527, 0, 0], ["Po", "3a", 0, 0, 0], ["O", "18h", 0.1217, 0.8783, 0.1484]], "relaxed_in": "r²SCAN", "before_relaxation": {"source": "a guess, made by putting other elements into another crystal's structure, with its cell estimated from like compounds, by learned potentials and a fit to DFT's volumes", "space_group": "R-3m", "cell": {"a": 8.248, "c": 7.355}, "sites": [["Li", "18f", 0.353, 0, 0], ["Po", "3a", 0, 0, 0], ["O", "18h", 0.1233, 0.8767, 0.1477]]}}, "notes_on_the_results": {"notes": ["Through its 4 O, Li shares edges with 3 Li and 1 Po, and corners with 6 Li (Li–O–Li 95 to 136°) and 2 Po. Through its 6 O, Po shares edges with 6 Li, and corners with 12 Li.", "An estimate puts this formula's other structure higher. It rests on a stored DFT result in our DFT code's r²SCAN.", "The relaxed crystal is itself among the listed phases, one built by analogy with a form of Li₆TeO₆.", "No moments survive from a start with parallel spins.", "The band gap is direct, at Γ.", "Spin–orbit coupling narrows the gap in r²SCAN little, if at all. In our tests on such compounds of Pb, Bi or Po, that gap was typically 20 to 30% narrower than HSE06's, which may itself be too wide."]}, "run_times": {"relaxation_and_ground_state": ["The learned potential PET-MAD, first guess at the structure, which DFT may not use (13 atoms): 16 s on 4 vCPUs (AMD EPYC).", "Our DFT code, r²SCAN single point, 3 runs (13 atoms): from 4 s (54 k-points) to 12 s (80 k-points, spin-polarised) on 4 vCPUs (AMD EPYC), summing to 25 s.", "Our DFT code, r²SCAN relaxation (13 atoms, 80 k-points, 5 steps): 15 s on 4 vCPUs (AMD EPYC).", "Our DFT code, r²SCAN single point with band energies, 2 runs (13 atoms, 80 k-points): 4 s (bands at 3 k-points) and 9 s (bands at 64 k-points) on 4 vCPUs (AMD EPYC).", "Our DFT code, r²SCAN+SOC single point with band energies (13 atoms, 54 k-points, bands at 8 k-points): 25 s on 4 vCPUs (AMD EPYC).", "Together these used 6.3 vCPU-minutes."]}}